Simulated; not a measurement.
{"formula": "BaEu2ZnO5", "space_group": "Pnma", "property": "Mössbauer parameters", "of": {"nucleus": "151Eu"}, "method": {"name": "r²SCAN", "program": "dft", "known_error": "In our tests its isomer shifts missed 26 measured ones by 1.3 mm/s on average, of a range of 14."}, "notes": ["The parameters are for atoms at rest. Velocities are for the γ ray of 21.54 keV. The coupling is eQVzz, for the ground level's tabulated quadrupole moment Q of +903 mb (Stone, IAEA, INDC(NDS)-0833, 2021). A site's number counts its element's sites in the structure's order.", "The isomer shift is against EuF₃, from the density at the nucleus by a straight line that is fitted to the measured shifts of 26 sites. It spreads the shifts of Eu(II) about half as widely again as they are measured. For Eu(III) it has held only in oxides and a fluoride. Beside Cl and Br, r²SCAN left that ion partly divalent, and its shift 4 mm/s too low. We haven't compared this nucleus's calculated couplings with measured ones.", "Spin–orbit coupling is left out, which can move the gradients at and beside Eu. In our tests it moved some heavy elements' by next to nothing, and Bi's in Bi₂Se₃ by over half.", "The gradients are those of the magnetic state, whose order, uneven filling of the orbitals or slight distortion can give a site a gradient or an asymmetry that the structure's symmetry forbids.", "The line was fitted to shifts from −13.6 to +0.8 mm/s, so one outside that range may be further off.", "The remaining notes are on the crystal's structure and ground state.", "r²SCAN puts Eu's filled 4f levels too high, which narrows the gap of a compound of divalent Eu or closes it, and its volume can be 5% too small. It also binds trivalent Eu too weakly, by about 0.6 eV for each Eu atom beyond its usual error, in our test against measurement.", "Beside the open 4f shell of trivalent Ce, Eu or Yb, the gap in r²SCAN usually opens at the 4f levels, and was 4 to 8 times too narrow in our tests on five oxides.", "r²SCAN can choose the wrong magnetic order, or give one to a crystal that really has none."], "caution": "The crystal's structure or ground state is in some doubt; see the notes after the results.", "values": {"sites": {"Eu1": {"isomer_shift_mm_per_s": 2.0, "quadrupole_coupling_mm_per_s": null}, "Eu2": {"isomer_shift_mm_per_s": 1.3, "quadrupole_coupling_mm_per_s": null}}, "mean_isomer_shift_mm_per_s": 1.6}, "structure": {"cell": {"a": 12.522, "b": 5.778, "c": 7.2}, "sites": [["Ba", "4c", 0.0998, 0.25, 0.073], ["Eu", "4c", 0.2092, 0.25, 0.6166], ["Eu", "4c", 0.4263, 0.25, 0.895], ["Zn", "4c", 0.3506, 0.25, 0.3052], ["O", "4c", 0.4017, 0.25, 0.5651], ["O", "8d", 0.0655, 0.5052, 0.6688], ["O", "8d", 0.2253, 0.004, 0.353]], "relaxed_in": "r²SCAN", "starting_structure": "a measured one from the Crystallography Open Database"}, "ground_state": {"method": "r²SCAN", "program": "dft", "energy_above_hull_meV_per_atom": 1, "magnetic_order": "ferromagnetic"}, "notes_on_the_results": {"notes": ["At Eu1 the calculation gives a quadrupole coupling eQVzz of +5.99 mm/s, from Vzz = +4.77 at 90° to its shortest bond (to O) and η = 0.53, with Vzz in 10²¹ V/m².", "At Eu2 the calculation gives a quadrupole coupling eQVzz of −4.13 mm/s, from Vzz = −3.29 towards a neighbouring O and η = 0.63, with Vzz in 10²¹ V/m².", "No quadrupole coupling is given as a value, since the f shell isn't half full, and this calculation can't be relied on for which of its orbitals are filled.", "No hyperfine field is given, since in our tests at Eu and Gd its contact part was 3 to 8 times the whole measured field.", "The remaining notes are on the crystal's structure and ground state.", "Its Eu has a moment of about 6 μB, which marks it as trivalent, or nearly so. The real trivalent ion has no moment in its ground state, since its orbital moment, which is left out here, cancels its spin. r²SCAN also puts its one empty majority-spin 4f level at or just above the Fermi level, which closes any real gap or makes it far too narrow."]}, "run_times": {"this_property": ["r²SCAN single point with electric field gradients (36 atoms, 96 k-points, spin-polarised): 3.1 min on 16 vCPUs (AMD EPYC)."]}}